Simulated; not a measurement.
{"formula": "CaCuN", "space_group": "P4_2/mmc", "property": "point defect", "of": {"defect": "Ca vacancy"}, "method": {"name": "HSE06 supercell at one k-point, with the atoms held where r²SCAN left them after a search in PBEsol, and corrected for its size", "program": "VASP 6.6.1, with our DFT code for the band gap and the permittivities, and pydefect 0.10.1 for the correction"}, "notes": ["At a charge of 0 or above, the vacancy's holes can bond the anions around it in many ways. So further starting structures brought those anions together, or moved one towards the empty site. The most promising new structures, if any, were also relaxed in r²SCAN, and count where it finds them clearly lower. A still lower one isn't ruled out."], "caution": "Some of these results are doubtful; see the notes after them.", "structure": {"cell": {"a": 3.667, "c": 6.755}, "sites": [["Ca", "2e", 0, 0, 0.25], ["Cu", "2b", 0.5, 0.5, 0], ["N", "2c", 0, 0.5, 0]], "relaxed_in": "r²SCAN", "starting_structure": "a calculated one from the Alexandria database"}, "values": {"host_band_gap_eV": 1.38, "stable_charges": [0, -1, -2], "further_charges_may_be_stable": true, "transition_levels": [{"charges": "0/-1", "above_valence_band_eV": null, "below_conduction_band_eV": null}, {"charges": "-1/-2", "above_valence_band_eV": null, "below_conduction_band_eV": null}]}, "ground_state": {"method": "r²SCAN", "program": "our DFT code", "energy_above_hull_meV_per_atom": 0, "magnetic_order": "none"}, "notes_on_the_results": {"notes": ["Charges from +2 to −2 were calculated, in a supercell of 48 atoms whose images lie 10.0 Å apart. There, at one mean-value k-point, away from Γ, VASP relaxed eleven defect structures with PBEsol, and then, with r²SCAN, the best at each charge that the defect held. A relaxation stops, often at its first step in the second functional, once it is predicted to gain under 4 meV more in the first or 8 meV in the second, and that gain is counted. One that runs out of steps may have up to 50 meV left. The size correction (after Kumagai and Oba) uses a static permittivity of 12.2 to 17.6 by axis, from our DFT code's perturbation theory with r²SCAN. That functional gives this crystal a direct gap of only 0.51 eV, so the permittivity is a rough one, from a coarse k-mesh that avoids the points of high symmetry.", "VASP then ran HSE06 on three of the defect's structures and on the perfect cell, with the atoms held. Those are the states that were stable in r²SCAN or might become so, and the hybrid hasn't tested any other charge. The valence-band top is the perfect cell's highest level, moved by r²SCAN's step from its k-point to the true top, and the gap of 1.4 eV is HSE06's by our DFT code.", "A carrier that is widely spread in r²SCAN isn't shown to be localised in the hybrid. In so small a cell its exchange with itself and the size correction then make its level too deep, so that isn't settled. In our tests such acceptors came out 0.15 to 0.35 eV deeper than measured.", "As the Fermi level rises through the gap, the defect's charge goes from 0 to −1, then −2. (0/−1) isn't settled: at a charge of 0, a further hole may well be held like the one before it, but this method can't show by how much. (−1/−2) isn't settled, and came out 0.50 eV above the valence-band top and 0.88 eV below the conduction-band bottom. It isn't known whether the defect can turn positive.", "Counting from the valence-band top, the study from r²SCAN's energies, in the same gap, has (0/−1) not settled; (−1/−2) at 0.15 eV.", "At a charge of −2, its 4 nearest N (at first 2.49 Å away) move about 0.25 Å outwards. At a charge of −1, with one unpaired electron and 44% of the atoms' spin on two N, its 4 nearest N (at first 2.49 Å away) move about 0.2 Å outwards.", "These further numbers aren't settled. By HSE06's own states, at 0, −1 and −2, (0/−1) lies 0.08 eV inside the valence band. The energy of so spread a hole depends on the cell. At its one k-point, the perfect crystal's highest filled level lies 0.28 eV below the valence-band top, and the hole gains up to 0.18 eV by exchange with itself.", "The remaining notes are on the crystal's structure and ground state.", "In r²SCAN, a gap as narrow as this crystal's is often half the real one, or less."], "on_the_method": {"known_error": "This sort of defect wasn't checked systematically, but donors' levels deeper than 0.1 eV were 0.3 eV from measured ones on average, and anion vacancies' 0.5 eV."}}, "run_times": {"this_property": ["Our DFT code, r²SCAN single point (6 atoms, 100 k-points): 5 s on 4 vCPUs (Intel Xeon).", "Our DFT code, HSE06 single point with band energies (6 atoms, 216 k-points, bands at 2 k-points): 54 s on 16 vCPUs (Intel Xeon).", "Our DFT code, r²SCAN single point with band energies (6 atoms, 216 k-points, bands at 4 k-points): 5 s on 4 vCPUs (Intel Xeon).", "Our DFT code, r²SCAN DFPT permittivity and Born charges with their ground state (6 atoms, 108 k-points): 2.1 min on 4 vCPUs (Intel Xeon).", "Our DFT code, r²SCAN DFPT Γ-point phonons with their ground state (6 atoms, 108 k-points): 4.4 min on 4 vCPUs (Intel Xeon).", "pydefect, finite-size charge corrections, 11 runs: 1 to 3 s each on 4 vCPUs (AMD EPYC), summing to 20 s.", "Its runs, timed or not, include those on the perfect crystal, and the semilocal search for the defect's structures."]}}